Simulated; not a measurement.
{"formula": "CrMn2C", "space_group": "P2_1/m", "property": "orbital make-up of the electronic states", "method": {"name": "r²SCAN, with Löwdin's projections of the states", "program": "our DFT code", "known_error": "In our tests on 61 crystals, our DFT code and VASP agreed within 0.05 eV on a centre and 1 point on a share nine times in ten, but another choice of orbitals often changes a share by 10 to 60% of itself, and typically moves a centre by 0.1 eV, or by 0.3 for an early metal's d and 0.7 for a metal's p."}, "notes": ["Our DFT code projects the states on free atoms' orbitals, made orthogonal by Löwdin's method, and our own script averages over energy, so counts and shares are approximate.", "A shell's centre is the mean energy of the middle 80% of its filled states, over all its element's atoms, and its marks are the means around their 10% and 90% points. Its count includes its share of the bonds, so a formally empty shell has one too.", "Energies are from the Fermi level, and states are counted down to −12 eV, or −17 for Cr 3d and C 2p. A shell may have gaps between its marks, so its centre is a mean and needn't be a level. Weight in a distant band can pull a mark far out, and the centre too.", "Densities of states are of both spins, and are converged to about 5%, except beside narrow peaks and in dips. Those at the Fermi level are averaged over about 0.1 eV, so beside a steep edge they take in its tail.", "The rest of the states lies in shells that aren't named, such as most elements' outer s, or in no orbital, as between the atoms. Most metals' empty p shells aren't projected on, so their neighbours' counts and shares take in part of that weight.", "The remaining notes are on the crystal's structure and ground state.", "r²SCAN puts the magnetic metals Cr, Fe and Co too low in energy beside many of their compounds, so one that has been made can seem unstable, most of all where that element is among its competing phases.", "r²SCAN can give a metal moments that are too large, or that the real one lacks, and can choose the wrong order."], "values": {"filled_shells": {"Cr 3d": {"electrons_per_atom": 5.1, "centre_eV": -2.4, "lower_mark_eV": -5.4, "upper_mark_eV": -0.7}, "Mn 3d": {"electrons_per_atom": 5.6, "centre_eV": -2.93, "lower_mark_eV": -5.3, "upper_mark_eV": -1.0}, "C 2p": {"electrons_per_atom": 3.5, "centre_eV": -5.01, "lower_mark_eV": -6.9, "upper_mark_eV": -1.9}}, "states_at_the_fermi_level_per_eV_per_atom": 0.3, "mean_states_per_eV_per_atom_in_ranges_from_the_fermi_level": {"−1.5 to 0 eV": 0.73, "−0.3 to 0 eV": 0.44, "0 to 0.3 eV": 0.4, "0 to 1.5 eV": 0.85}, "shares_at_the_fermi_level_percent": {"Mn 3d": 60, "Cr 3d": 28, "C 2p": 5, "the rest": 7}, "states_at_the_fermi_level_per_eV_per_atom_of_its_element": {"Cr 3d": 0.34, "Mn 3d": 0.36, "C 2p": 0.066}}, "structure": {"cell": {"a": 2.834, "b": 7.016, "c": 4.431, "beta": 107.44}, "sites": [["Cr", "2e", 0.0892, 0.25, 0.158], ["Mn", "4f", 0.3286, 0.065, 0.7218], ["C", "2e", 0.7225, 0.25, 0.5269]], "relaxed_in": "r²SCAN", "starting_structure": "a calculated one from the Alexandria database"}, "ground_state": {"method": "r²SCAN", "program": "our DFT code", "energy_above_hull_meV_per_atom": 144, "magnetic_order": "antiferromagnetic"}, "notes_on_the_results": {"notes": ["Within 1.5 eV of the Fermi level the density of states, per eV and atom and averaged over about 0.1 eV, is highest (1.28) at +1.35 eV. Within 1.5 eV of the Fermi level it is lowest (0.30) at the Fermi level.", "The remaining notes are on the crystal's structure and ground state.", "The crystal's relaxation began in space group Cmcm with 8 atoms in the primitive cell, and didn't keep that symmetry.", "Another structure of this formula, one from our own calculations in space group Pnma, lies 37 meV per atom below the crystal."]}, "run_times": {"this_property": ["Our DFT code, r²SCAN single point with density of states (16 atoms, 315 k-points, 1,920-point k-mesh for the density of states, spin-polarised): 2.4 min on 16 vCPUs (AMD EPYC)."]}}